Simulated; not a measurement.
{"formula": "Tb2S3", "space_group": "Pnma", "property": "elastic stiffness", "method": {"name": "r²SCAN, from the stresses under strains of about 1% with the atoms relaxed, at 0 K", "program": "our DFT code", "known_error": "In our tests of r²SCAN on semiconductors and insulators without moments, the bulk modulus was typically 6% from the measured one (167 crystals), and the shear modulus 4%, mostly too high (57)."}, "notes": ["The constants are the independent ones, in Voigt's notation, with x along a and y in the plane of a and b.", "The first three moduli are a polycrystal's, as Hill's means of Reuss's and Voigt's bounds, and they give the sound speeds and the Debye temperature. The hydrostatic bulk modulus is a single crystal's, in the limit of zero pressure. The minimum conductivity is Cahill's estimate of what vibrations alone would carry in the same solid fully disordered, at high temperature, and isn't the crystal's.", "An elastically stable crystal can still have unstable vibrations.", "With 4f held in the core, any softening from those electrons' order or their response to a strain is left out. In our tests on 19 such crystals of trivalent lanthanides, eight of them elements, the bulk modulus was typically 4% from the measured one.", "The remaining notes are on the crystal's structure and ground state.", "Tb is calculated as trivalent, with its 4f electrons held in the core, so their moment and levels are left out. Its PAW file is pslibrary's, regenerated with an added f projector that was set by agreement with VASP."], "structure": {"cell": {"a": 10.676, "b": 3.886, "c": 10.503}, "sites": [["Tb", "4c", 0.01, 0.25, 0.1866], ["Tb", "4c", 0.1919, 0.25, 0.504], ["S", "4c", 0.1193, 0.25, 0.9444], ["S", "4c", 0.2724, 0.25, 0.1961], ["S", "4c", 0.454, 0.25, 0.8731]], "relaxed_in": "r²SCAN", "starting_structure": "a calculated one from the Materials Project"}, "values": {"bulk_modulus_GPa": 85.5, "shear_modulus_GPa": 45.7, "young_modulus_GPa": 116, "poisson_ratio": 0.27, "elastically_stable": true, "elastic_constants_GPa": {"C11": 160, "C12": 51.0, "C13": 66.6, "C22": 166, "C23": 52.9, "C33": 112, "C44": 54.5, "C55": 46.7, "C66": 43.6}, "density_g_per_cm3": 6.31, "hydrostatic_bulk_modulus_GPa": 84.4, "bulk_modulus_bounds_GPa": [84.4, 86.5], "shear_modulus_bounds_GPa": [44.6, 46.8], "universal_anisotropy_index": 0.27, "bulk_over_shear_modulus": 1.87, "young_moduli_along_x_y_z_GPa": [117, 138, 77.3], "linear_compressibilities_along_x_y_z_per_TPa": [2.83, 3.34, 5.68], "longitudinal_sound_speed_km_per_s": 4.82, "transverse_sound_speed_km_per_s": 2.69, "mean_sound_speed_km_per_s": 2.99, "debye_temperature_K": 319, "minimum_lattice_thermal_conductivity_W_per_m_K": 0.73}, "measured": ["Measured: density 6.35 g/cm³ (type A, calculated (X-ray) density).", "Measured: density 6.35 g/cm³ (orthorhombic)."], "ground_state": {"method": "r²SCAN", "program": "our DFT code", "energy_above_hull_meV_per_atom": 0, "magnetic_order_without_4f_moments": "none"}, "notes_on_the_results": {"notes": ["The remaining notes are on the crystal's structure and ground state.", "At its size, the gap in r²SCAN is typically 20 to 40% too narrow, by our tests, and can be under half the real one."]}, "run_times": {"this_property": ["Our DFT code, r²SCAN relaxation in a fixed cell for the elastic constants, 7 runs (20 atoms, 126 k-points): from 17 s (3 steps) to 48 s (4 steps) on 16 vCPUs (AMD EPYC), summing to 4.1 min.", "Our DFT code, r²SCAN single point for the elastic constants (20 atoms, 126 k-points): 11 s on 16 vCPUs (AMD EPYC).", "Together these used 68 vCPU-minutes."]}}